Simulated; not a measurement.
{"formula": "Nd2Co7B3", "space_group": "P6/mmm", "property": "Bader charges", "method": {"name": "r²SCAN, with Bader's analysis of the density", "program": "our DFT code", "known_error": "In our tests on ten compounds of lanthanides with 4f in the core, our DFT code's charge on the lanthanide was 0.03 to 0.08 e higher than VASP's, and no other element's differed by more."}, "notes": ["Sites are numbered by element in the order of the structure's list, and are given only where an element's atoms differ by 0.05 e or more.", "A Bader charge is not an oxidation state: in a salt it's usually smaller, and in an alloy it also counts how the atoms share the space.", "Our own script averages the atoms' charges, and gives any maximum of the density on a bond between two like atoms of a non-metal or metalloid to those atoms.", "Electrons between the atoms, as in an electride, count as an atom's unless the density has a maximum there.", "The remaining notes are on the crystal's structure and ground state.", "Nd is calculated as trivalent, with its 4f electrons held in the core, so their moment and levels are left out. Its PAW file is pslibrary's, regenerated with an added f projector that was set by agreement with VASP.", "r²SCAN puts the magnetic metals Cr, Fe and Co too low in energy beside many of their compounds, so one that has been made can seem unstable, most of all where that element is among its competing phases.", "r²SCAN can give a metal moments that are too large, or that the real one lacks, and can choose the wrong order."], "structure": {"cell": {"a": 5.128, "c": 12.599}, "sites": [["Nd", "1a", 0, 0, 0], ["Nd", "1b", 0, 0, 0.5], ["Nd", "2e", 0, 0, 0.2632], ["Co", "2c", "1/3", "2/3", 0], ["Co", "6i", 0.5, 0, 0.1545], ["Co", "6i", 0.5, 0, 0.3854], ["B", "2d", "1/3", "2/3", 0.5], ["B", "4h", "1/3", "2/3", 0.2709]], "relaxed_in": "r²SCAN", "starting_structure": "a measured one from the Crystallography Open Database"}, "values": {"mean_charges_e": {"Nd": 1.41, "Co": -0.19, "B": -0.51}, "charges_of_unlike_sites_e": {"Co1": -0.21, "Co2": -0.22, "Co3": -0.15}, "mean_basin_volumes_Å3": {"Nd": 16.7, "Co": 12.0, "B": 8.6}}, "ground_state": {"method": "r²SCAN", "program": "our DFT code", "energy_above_hull_meV_per_atom": 77, "magnetic_order_without_4f_moments": "ferromagnetic"}, "run_times": {"this_property": ["Our DFT code, r²SCAN single point with Bader charges (24 atoms, 400 k-points, spin-polarised): 76 s on 16 vCPUs (AMD EPYC)."]}}